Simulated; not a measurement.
{"formula": "MgBr2", "space_group": "P-3m1", "property": "lattice thermal conductivity", "of": {"temperature_K": 600}, "method": {"name": "the phonons' Boltzmann equation with three-phonon, four-phonon and isotope scattering, and wave-like tunnelling between branches, on forces from r²SCAN+rVV10", "program": "The DFT code, phono3py 4.13 and FourPhonon 1.3, with our own scripts for the force constants", "known_error": "In our tests near 300 K, some in PBEsol, crystals that were too anharmonic for this method or had imaginary modes came out at 0.3 to 4 times the measured value."}, "notes": ["Wavevectors q are in the reciprocal axes of the conventional cell.", "The remaining notes are on the crystal's structure and ground state.", "The gap of a halide in r²SCAN+rVV10 is typically 25 to 35% too narrow, by our tests."], "caution": "Some of these results are doubtful; see the notes after them.", "values": {"conductivity_W_per_m_K": null}, "structure": {"cell": {"a": 3.828, "c": 6.262}, "sites": [["Mg", "1a", 0, 0, 0], ["Br", "2d", "1/3", "2/3", 0.2395]], "relaxed_in": "r²SCAN+rVV10", "starting_structure": "a calculated one from the Materials Project"}, "ground_state": {"method": "r²SCAN+rVV10", "program": "dft", "energy_above_hull_meV_per_atom": 0, "magnetic_order": "none"}, "notes_on_the_results": {"notes": ["The conductivity isn't settled, since at 600 K the calculated widths of its phonons are on average 9.7% of their frequencies, and we trust this perturbation theory only up to 8%. The fitted force constants give no imaginary phonon.", "The solution itself came to 2.08 W/(m K), as a mean over directions. That and the figures below may be far off, and count as no values. In our tests, crystals that were too anharmonic mostly came out at 0.4 to 0.9 times their measured conductivities, but CuI at 4 times. The force constants were fitted to the forces in 96 randomly displaced supercells, with Born charges found by perturbation theory with r²SCAN.", "By direction, the solution came to 2.88 W/(m K) in the plane of a and b, and 0.48 along c. Across weak bonds the value is the least sure: in three layered crystals, other random supercells moved it by 11 to 24%, and the ratio of the best direction to the worst by up to 37%.", "The heat capacity is 1.54 MJ/(m³ K). In displacements as large as classical thermal motion's, the cubic forces are 29% of the harmonic ones. The strongest bonds set that figure, which says little of a loosely held atom. Over all the modes, most of which carry little heat, the phonons' widths are on average 9.7% of their frequencies. Four-phonon collisions make 16% of the scattering of those that carry the heat.", "Half of the heat is carried by phonons below 56 cm⁻¹, and nine tenths below 115, in a spectrum that reaches 339 and whose widest gap runs from 153 to 197. Half is carried by free paths of over 7.6 nm, in modes that hold 4.8% of the heat capacity. Half is carried by phonons that are faster than 2.1 km/s, and half by those that live longer than 3.6 ps. These medians follow whichever modes still carry the heat, so more scattering can raise them. Those figures are of the mean over directions. In the worst one, half of the heat is carried by modes that hold 0.24% of the heat capacity, and the carriers' velocities have a median component that way of 1.4 km/s, and their lifetimes a median of 10 ps. In the best, those are 3.3%, 1.8 km/s and 3.5 ps.", "By frequency, in steps of 20 cm⁻¹ from zero, the shares of the heat are 13, 21, 21, 21, 10, 7, 3 and 0%, with 5% above 160. By branch, counted from the lowest at each wavevector, the first 6 carry 29, 28, 30, 4, 3 and 0%, and the other 3 together 5%.", "These are the 8 modes with the largest shares of the heat on this mesh of 5,733 wavevectors, each with its number of equivalent wavevectors, its frequency, speed and lifetime, and their joint share: branch 3 at q = (1/21, 0, 0), ×6, 19 cm⁻¹, 4.0 km/s, 30 ps, 2.7%; branch 3 at q = (1/21, 0, 1/13), ×6, 20 cm⁻¹, 3.8 km/s, 30 ps, 2.0%; branch 2 at q = (1/21, 0, 0), ×6, 12 cm⁻¹, 2.5 km/s, 42 ps, 1.4%; branch 3 at q = (0, 1/21, 1/13), ×6, 21 cm⁻¹, 3.8 km/s, 17 ps, 1.2%; branch 2 at q = (0, 1/21, 1/13), ×6, 12 cm⁻¹, 2.2 km/s, 46 ps, 1.1%; branch 3 at q = (0, 0, 1/13), ×2, 10 cm⁻¹, 2.5 km/s, 99 ps, 1.0%; branch 3 at q = (1/21, 1/21, 1/13), ×12, 34 cm⁻¹, 3.8 km/s, 7.2 ps, 0.8%; branch 1 at q = (0, 1/21, 1/13), ×6, 11 cm⁻¹, 1.9 km/s, 38 ps, 0.7%. The modes nearest Γ also stand for the longer waves that the mesh misses, so their shares, and those of the lowest frequencies, depend on the mesh. The four-phonon rates are sampled at random, so the lifetime and share of a mode that is scattered mostly that way can be far off.", "It would be 21% higher without four-phonon scattering, the same with one isotope of each element, and 6% lower by relaxation times, which treat every collision as resisting the flow. Tunnelling between modes gives 6% of it, or 0.13 W/(m K), which is left out of the shares of the heat above. Our own correction for the longest sound waves, which phono3py's mesh samples poorly, gives 5% of the conductivity. In grains of 100 nm, whose walls scatter every phonon, it is 1.80 W/(m K), or 87% as much. That includes 0.14 W/(m K) of tunnelling, which was calculated again with the walls' scattering added to the modes' widths. Of the heat in those grains, tunnelling aside, half is carried below 61 cm⁻¹ and nine tenths below 117, and the lowest three branches carry 85%. With tunnelling, the conductivity within such a grain is 2.52 W/(m K) along a, 2.52 along b and 0.37 along c. Tunnelling isn't calculated again for the mean values without four-phonon scattering and with one isotope of each element, but is held at 0.13 W/(m K).", "By the fitted force constants, the lowest optical mode at Γ is 97 cm⁻¹, moving the atoms mostly perpendicular to c, with 100% of its kinetic energy on Br; and the lowest mode of the waves that double the cell, at A, is 22 cm⁻¹, moving the atoms mostly perpendicular to c, with 86% of its kinetic energy on Br and 14% on Mg. Under 40 cm⁻¹ the fit can be off by tens of cm⁻¹, and can hide a weak instability. A mode can be low because its atoms are heavy, so these shares needn't show which atom is held most loosely.", "At 600 K its phonons are strongly damped. Heat then also shifts their frequencies, which is left out, and can change the value by a third or more.", "A separate calculation of its harmonic spectrum, by frozen waves, found no imaginary mode at its own wavevectors."]}, "run_times": {"this_property": ["Drawing of randomly displaced supercells: 1 s on 4 vCPUs (AMD EPYC).", "r²SCAN+rVV10 single point, 86 runs: from 6 s (18 atoms, 2×2×2 k-mesh) to 17 s (27 atoms, 2×2×2 k-mesh) on 4 vCPUs, summing to 16 min.", "r²SCAN+rVV10 single point, 14 runs: from 5 s (30 atoms, 2×2×2 k-mesh) to 10 s (27 atoms, 20 k-points) on 16 vCPUs (AMD EPYC), summing to 99 s.", "r²SCAN DFPT permittivity and Born charges with their ground state (3 atoms, 144 k-points, further k-points of its own for the field's response): 11 s on 4 vCPUs (AMD EPYC).", "phono3py and FourPhonon, phonon Boltzmann transport with three-phonon scattering and randomly sampled four-phonon processes, after a fit of force constants to given forces (3 atoms, 5,733 three-phonon q-points): 7.0 min on 16 vCPUs (AMD EPYC).", "Together these used 3.4 vCPU-hours."]}}